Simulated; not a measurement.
{"formula": "CsNbO(SO4)2", "space_group": "Pnma", "property": "band gap", "method": {"name": "HSE06, without phonons or spin–orbit coupling, but for the values that name the coupling", "program": "dft"}, "notes": ["Coordinates of k are in the reciprocal axes of the conventional cell."], "values": {"band_gap_eV": 4.6, "gap_type": "direct", "valence_top_at": "Γ", "conduction_bottom_at": "Γ", "least_direct_gap_eV": 4.6, "band_gap_with_spin_orbit_eV": 4.59}, "structure": {"cell": {"a": 17.823, "b": 5.216, "c": 8.932}, "sites": [["Cs", "4c", 0.072, 0.25, 0.1535], ["Nb", "4c", 0.3151, 0.25, 0.0597], ["S", "4c", 0.0682, 0.25, 0.6267], ["S", "4c", 0.2979, 0.25, 0.4539], ["O", "4c", 0.0153, 0.25, 0.7485], ["O", "4c", 0.0394, 0.25, 0.477], ["O", "4c", 0.2649, 0.25, 0.3041], ["O", "4c", 0.3471, 0.25, 0.8809], ["O", "4c", 0.3785, 0.25, 0.4598], ["O", "8d", 0.1211, 0.0227, 0.6496], ["O", "8d", 0.2311, 0.5198, 0.0384]], "relaxed_in": "r²SCAN", "starting_structure": "a calculated one from the Materials Project"}, "ground_state": {"method": "r²SCAN", "program": "dft", "energy_above_hull_meV_per_atom": 0, "band_gap_eV": 3.4, "magnetic_order": "none"}, "notes_on_the_results": {"notes": ["The valence bands are as high at a point near k = (0, 0.17, 0), to within 0.01 eV.", "The gap with spin–orbit coupling is HSE06's, less the 0.01 eV that the coupling takes from the gap in r²SCAN on this structure."], "on_the_method": {"known_error": "In our tests on 35 oxides of early transition metals to which it gave over 4 eV, HSE06's gap was always wider than the measured one, mostly an edge of absorption, by 1.0 eV on average."}}, "run_times": {"this_property": ["HSE06 single point with band energies (52 atoms, 8 k-points, bands at 5 k-points): 35 s on 32 vCPUs (AMD EPYC).", "r²SCAN+SOC single point with band energies (52 atoms, 12 k-points, with a search for the band edges over many further k-points): 44 s on 16 vCPUs (AMD EPYC).", "Together these used 30 vCPU-minutes.", "Of these, the runs added for a study of the band edges with spin–orbit coupling (methods run: r²SCAN+SOC) used 12 vCPU-minutes.", "A calculation may also rest on runs that weren't added for it."]}}